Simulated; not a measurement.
{"formula": "Ba2AgAs3", "space_group": "Fmmm", "property": "optical response and colour of a metal", "method": {"name": "r²SCAN+rVV10", "program": "dft", "known_error": "In our tests on 21 metals, its reflectance near 633 nm missed the measured one by 4 percentage points in the median, but by 19 to 28 in copper, TiN and AuAl₂, and in an earlier test by 38 in VN."}, "notes": ["The spectrum is that of independent particles, without local fields or spin–orbit coupling. The free electrons' damping isn't calculated, but taken as 0.1 eV. The transitions between bands are smeared by 0.1 eV, and their lifetimes, which would smooth peaks and dips, are left out.", "A reflectance is a flat surface's at normal incidence, and the colour is that of its mirror reflection in daylight. They and ε are means over polarisations. The film is free-standing and has that mean ε, and the sunlight is AM1.5G. The sphere is far smaller than the wavelength, and a value for a range is a mean over photon energy.", "The lowest plasmon is taken as the first energy at which ε₁ rises through zero with an ε₂ under 2, or under 5 if that zero is sharp. The strongest peak of energy loss can lie far higher. Over 8 eV ε₁ often grazes zero, so the plasmon can be many eV wide, and another zero could have counted. Its energy hasn't been tested against measurement."], "structure": {"cell": {"a": 9.283, "b": 9.672, "c": 15.063}, "sites": [["Ba", "8f", 0.25, 0.25, 0.25], ["Ba", "8g", 0.2357, 0, 0], ["Ag", "8i", 0, 0, 0.3269], ["As", "8i", 0, 0, 0.1592], ["As", "16m", 0, 0.2248, 0.4169]], "relaxed_in": "r²SCAN+rVV10", "starting_structure": "a calculated one from the Alexandria database"}, "values": {"unscreened_plasma_energy_of_free_electrons_eV": 2.46, "least_unscreened_plasma_energy_over_polarisations_eV": 1.25, "polarisation_of_plasmon_and_onset": "along b", "lowest_plasmon_eV": 10.67, "interband_onset_eV": null, "reflectance_percent": {"450 nm": 39, "550 nm": 43, "633 nm": 39, "650 nm": 38}, "permittivity_at_633_nm": {"ε1": 8.9, "ε2": 10}, "interband_ε2": {"0.5 eV": 9.0, "0.75 eV": 8.7, "1 eV": 14, "1.25 eV": 9.6, "1.5 eV": 9.7, "2 eV": 11, "3 eV": 11, "5 eV": 6.5}, "colour_CIELAB": {"L*": 71, "a*": -3, "b*": 3, "C*": 4}, "sunlight_absorbed_by_an_opaque_piece_percent": 60, "daylight_through_a_10_nm_film_percent": 34, "width_of_hyperbolic_range_eV": 0.06, "absorption_of_a_small_sphere_in_water_um2_per_um3": {"400 to 700 nm": 13, "700 to 1350 nm": 5.3}, "mean_interband_ε2_from_800_to_2500_nm": 10}, "ground_state": {"method": "r²SCAN+rVV10", "program": "dft", "energy_above_hull_meV_per_atom": 96, "magnetic_order": "none"}, "notes_on_the_results": {"notes": ["The free electrons' plasma energy is 2.46 eV (1.2 along a, 3.2 along b and 2.5 along c). The plasmon is given for light polarised along b, where the crystal conducts best. That polarisation's ε₁ first rises through zero at 0.77 eV, but with an ε₂ of 14 that is too damped to count as a plasmon. The lowest zero that is sharp, or has little loss, is the plasmon at 10.67 eV.", "Up to 8 eV, the mean ε₂ of the transitions between bands has local peaks of 14 at 1.0 eV and 13 at 2.3 eV. For light polarised along b, the ε₂ of the transitions between bands is already over 1 at 0.3 eV, the lowest energy that is looked at, so no onset is given. A clear window, in which it stays under 1 just above the plasmon, is looked for only where the plasmon lies under 5 eV.", "At 633 nm, by axis, ε is 11 + 4.6i along a, 4.2 + 19i along b and 12 + 8.0i along c. Depending on the polarisation, it reflects 31% along a, 49% along b and 36% along c, a contrast of 18 points.", "The absorption of a small sphere of it in water has no strong, clear peak between 0.5 and 5 eV, but rises to 63 μm² per μm³ by 5 eV. The sphere's plasmon needs ε₁ near −3.5 and a small ε₂.", "From 0.57 eV to 0.63 eV the crystal is hyperbolic: ε₁ is negative for one polarisation and positive for another, and in both larger in size than ε₂. The loss matters least at 0.60 eV, where ε is 4.6 + 3.8i along a, −19 + 15i along b and 4.3 + 11i along c. Its lower end is set by the positive ε₁, and just beyond it ε is 3.9 + 4.1i along a. Its upper end is set by the negative ε₁, and just beyond it ε is −13 + 14i along b."]}, "run_times": {"this_property": ["r²SCAN+rVV10 single point with independent-particle optics (12 atoms, 180 k-points, 197 bands, k·p interpolation between the k-points): 51 s on 16 vCPUs (AMD EPYC)."]}}